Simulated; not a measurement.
{"title": "Infrared bands before and after a step. SiH₃CH₃(g) → SiH₂CH₃* + H*, at neighbouring atoms of two dimers in one row (bare Ge and bare Ge) on Si(001)-2×1", "sort": "dissociative adsorption", "process": "epitaxy on Si from the vapour, or its doping, pretreatment or contamination", "equation": "SiH₃CH₃(g) → SiH₂CH₃* + H*", "surface": "Si(001)-2×1: rows of dimers, eight to a cell. It is clean. The site is neighbouring atoms of two dimers in one row (Ge and Ge), which are bare. In the equation, * marks a group on the surface.", "molecules": ["methylsilane"], "series": [{"series": "dissociative adsorption, as the site's atoms change (reaction: SiH₃CH₃(g) → SiH₂CH₃* + H*; crystal: Si; face: (001)-2×1; cover of the other sites: none; site: neighbouring atoms of two dimers in one row)", "what_changes": "the site's atoms", "here": "at neighbouring atoms of two dimers in one row (bare Ge and bare Ge)"}, {"series": "dissociative adsorption, as the reaction changes (crystal: Si; face: (001)-2×1; cover of the other sites: none; at neighbouring atoms of two dimers in one row (bare Ge and bare Ge))", "what_changes": "the reaction", "here": "SiH₃CH₃(g) → SiH₂CH₃* + H*"}, {"series": "dissociative adsorption, as the site changes (reaction: SiH₃CH₃(g) → SiH₂CH₃* + H*; crystal: Si; face: (001)-2×1; cover of the other sites: none; site's atoms: Ge and Ge)", "what_changes": "the site", "here": "at neighbouring atoms of two dimers in one row (bare Ge and bare Ge)"}], "method": {"structures": "The slab has 7 atomic layers, and was built at the bulk's r²SCAN+rVV10 lattice constants. Its lowest two layers are held, as is the underside's ending of H. The top's reconstruction and cover were chosen, and weren't tested against others. A learned potential (or in a few steps a rule) proposed the step's product, and r²SCAN+rVV10 in our DFT code relaxed it and the surface before the step. Lower forms may exist. The periodic cell is 15.37 by 15.37 Å at 90°, with about 10 Å of vacuum along z. For this record each method relaxed all but the 64 held atoms again, in that same cell, by our quasi-Newton optimiser on VASP's forces, to 0.015 eV/Å unless a doubt says otherwise.", "dft": "Plane-wave PAW DFT in VASP 6.6.1, with a cutoff of 520 eV, the single k-point (0.25, 0.25), Gaussian smearing of 0.02 eV, a dipole correction, and no spin unless a note says so. A value is r²SCAN+rVV10's unless it names another method.", "vibrations": "Each method's force constants are from central differences of its forces, at ±0.03 Å, or ±0.015 Å for an H on C, N, O, F or another H. Only the atoms whose positions are listed move: the added and the reacting groups, some other groups whose bond to H the step stretches, shortens or turns, and some of the atoms that hold them. The others are held in place, and atoms that a translation of the slab relates share their constants.", "bands": "A band gathers nearby modes with one assignment, and gives their summed intensity and their mean wavenumber, weighted by the intensities of r²SCAN+rVV10's modes. Another method's modes, and those with every moving H replaced by D, are matched by overlap, and left out where that is poor. Modes under 300 cm⁻¹ aren't given, nor the slab's own, nor most that are dark because like groups move out of phase. A band's coupling is the kinetic energy that the held neighbours would have as free masses, as a share of its own. It's stated from 4%, where the band is less sure, and the band is left out from 8%, or from 30% for a ligand's own motion. Some that are given still lie among the slab's own phonons, and would mix with them.", "assignments": "Our code makes the assignments, by each bond's share of the potential energy and the bends' kinetic energies. Shares are rough for bends, and for bonds in a ring or a bridge, so a name with a share under half is unsure too. “On” lists a group's bonded neighbours, and a dash says nothing of a bond's order. Symmetric and antisymmetric compare a bridge's bonds to like atoms, and otherwise the like bonds of the atom that is named first. A force constant is the Cartesian one between the bond's two atoms, along the bond, and not a valence one.", "intensities": "An intensity is the usual double-harmonic one, per mole of cells, for only the named directions of the field. The normal one is from the slope of the whole cell's dipole, so it includes the slab's screening, and is that for a field in the vacuum. That slope is found from the forces in fields of ±0.1 V/Å. The in-plane one sums both directions, from PBEsol's Born charges by perturbation theory, with no dipole correction. These are rough on so few k-points, and what their sum misses zero by is taken off the slab's own heavy atoms. ", "anharmonicity": "“With anharmonicity” is an estimate for stretches of H, which takes each bond as a Morse oscillator whose exponent is from DFT's forces at ±0.06 Å, with one exponent for all of a carbon's H. It's rough for hydrogen-bonded groups."}, "known_errors": ["Against 31 measured bands of groups on semiconductors, r²SCAN+rVV10's wavenumbers (with anharmonicity for stretches of H, and otherwise harmonic) are a median 0.6% off, or 12 cm⁻¹, with 12 too high. 30 are within 6%, and the worst is 7% off. Of 23 differences of 20 cm⁻¹ or more between like bands, 23 have the right sign, and their median error is 30%. That passed our marks, which were a median of 2.5%, nine in ten within 6%, four signs in five, and differences to 50%.", "Intensities weren't checked on surfaces. In 21 measured bands of 8 small gases, r²SCAN+rVV10's are a median 18% off, and lie between 0.7 and 1.6 times the measured ones, which are themselves unsure by 10 to 20%.", "On 10 structures, letting one more shell of atoms move moved the bands above 1200 cm⁻¹ by a median of under 0.1% (at most 0.9%), and moved or split the lower ones by a median 0.7% (at most 7.4%). The former's intensities of over 10 km/mol changed by a median of under 1% (at most 87%).", "On 10 structures, a cutoff of 800 eV with finer grids (or on a metal a finer k-mesh and semicore shells) moved the bands above 1200 cm⁻¹ by a median 0.4% (at most 0.9%), and moved or split the lower ones by a median 0.2% (at most 2.1%). The former's intensities of over 10 km/mol changed by a median 3% (at most 25%).", "Wavenumbers are unscaled, and are for this one structure at rest, with its periodic images moving in phase. Overtones, Fermi resonances, line widths, temperature, other conformers and sites, and coupling to groups that are held are all left out."], "after_the_step": {"moving_atoms": "Ge₂SiCH₆", "modes_given": "19 of 30", "bands": [{"assignment": "antisymmetric C–H stretch of CH₃ on Si", "at": "C146", "modes": 2, "harmonic_per_cm": {"r²SCAN+rVV10": 3100, "rev-vdW-DF2": 3006, "PBEsol": 3034}, "range_per_cm": [3091, 3103], "with_anharmonicity_per_cm": 2970, "harmonic_with_D_per_cm": 2293, "normal_intensity_km_per_mol": {"r²SCAN+rVV10": 1.0, "rev-vdW-DF2": 1.0, "PBEsol": 0.1}, "in_plane_intensity_km_per_mol": {"PBEsol": 0.4}, "bond_Å": {"r²SCAN+rVV10": 1.094, "rev-vdW-DF2": 1.103, "PBEsol": 1.104}, "force_constant_eV_per_Å2": 30.1}, {"assignment": "symmetric C–H stretch of CH₃ on Si", "at": "C146", "modes": 1, "harmonic_per_cm": {"r²SCAN+rVV10": 3007, "rev-vdW-DF2": 2921, "PBEsol": 2940}, "with_anharmonicity_per_cm": 2877, "harmonic_with_D_per_cm": 2158, "normal_intensity_km_per_mol": {"r²SCAN+rVV10": 0.2, "rev-vdW-DF2": 0.1, "PBEsol": 0.1}, "in_plane_intensity_km_per_mol": {"PBEsol": 0.1}, "bond_Å": {"r²SCAN+rVV10": 1.094, "rev-vdW-DF2": 1.103, "PBEsol": 1.104}, "force_constant_eV_per_Å2": 30.1}, {"assignment": "antisymmetric Si–H stretch of SiH₂ on C and Ge", "at": "Si145", "modes": 1, "harmonic_per_cm": {"r²SCAN+rVV10": 2215, "rev-vdW-DF2": 2146, "PBEsol": 2150}, "with_anharmonicity_per_cm": 2137, "harmonic_with_D_per_cm": 1600, "normal_intensity_km_per_mol": {"r²SCAN+rVV10": 3.8, "rev-vdW-DF2": 4.2, "PBEsol": 1.6}, "in_plane_intensity_km_per_mol": {"PBEsol": 98}, "bond_Å": {"r²SCAN+rVV10": 1.484, "rev-vdW-DF2": 1.496, "PBEsol": 1.499}, "force_constant_eV_per_Å2": 16.7}, {"assignment": "symmetric Si–H stretch of SiH₂ on C and Ge", "at": "Si145", "modes": 1, "harmonic_per_cm": {"r²SCAN+rVV10": 2201, "rev-vdW-DF2": 2129, "PBEsol": 2136}, "with_anharmonicity_per_cm": 2124, "harmonic_with_D_per_cm": 1575, "normal_intensity_km_per_mol": {"r²SCAN+rVV10": 28, "rev-vdW-DF2": 27, "PBEsol": 24}, "in_plane_intensity_km_per_mol": {"PBEsol": 21}, "bond_Å": {"r²SCAN+rVV10": 1.485, "rev-vdW-DF2": 1.497, "PBEsol": 1.499}, "force_constant_eV_per_Å2": 16.6}, {"assignment": "Ge–H stretch of GeH on three Si", "at": "Ge11", "modes": 1, "harmonic_per_cm": {"r²SCAN+rVV10": 2055, "rev-vdW-DF2": 1955, "PBEsol": 1987}, "with_anharmonicity_per_cm": 1974, "harmonic_with_D_per_cm": 1463, "normal_intensity_km_per_mol": {"r²SCAN+rVV10": 19, "rev-vdW-DF2": 19, "PBEsol": 16}, "in_plane_intensity_km_per_mol": {"PBEsol": 63}, "bond_Å": {"r²SCAN+rVV10": 1.542, "rev-vdW-DF2": 1.559, "PBEsol": 1.552}, "force_constant_eV_per_Å2": 14.8}, {"assignment": "antisymmetric deformation of CH₃ on Si", "at": "C146", "modes": 2, "harmonic_per_cm": {"r²SCAN+rVV10": 1434, "rev-vdW-DF2": 1395, "PBEsol": 1371}, "range_per_cm": [1431, 1437], "harmonic_with_D_per_cm": 1035, "normal_intensity_km_per_mol": {"r²SCAN+rVV10": 0.1, "rev-vdW-DF2": 0.1, "PBEsol": 0.1}, "in_plane_intensity_km_per_mol": {"PBEsol": 25}}, {"assignment": "umbrella of CH₃ on Si", "at": "C146", "modes": 1, "harmonic_per_cm": {"r²SCAN+rVV10": 1257, "rev-vdW-DF2": 1230, "PBEsol": 1204}, "harmonic_with_D_per_cm": 987, "normal_intensity_km_per_mol": {"r²SCAN+rVV10": 2.1, "rev-vdW-DF2": 2.1, "PBEsol": 1.7}, "in_plane_intensity_km_per_mol": {"PBEsol": 29}}, {"assignment": "scissor of SiH₂ on C and Ge", "at": "Si145", "modes": 1, "harmonic_per_cm": {"r²SCAN+rVV10": 936, "rev-vdW-DF2": 904, "PBEsol": 887}, "harmonic_with_D_per_cm": 688, "normal_intensity_km_per_mol": {"r²SCAN+rVV10": 19, "rev-vdW-DF2": 17, "PBEsol": 11}, "in_plane_intensity_km_per_mol": {"PBEsol": 55}}, {"assignment": "rock of CH₃ on Si", "at": "C146", "share_percent": 63, "mixed_with": "wag of SiH₂ on C and Ge (19%)", "modes": 2, "harmonic_per_cm": {"r²SCAN+rVV10": 855, "rev-vdW-DF2": 830, "PBEsol": 814}, "range_per_cm": [852, 886], "harmonic_with_D_per_cm": 668, "normal_intensity_km_per_mol": {"r²SCAN+rVV10": 96, "rev-vdW-DF2": 87, "PBEsol": 90}, "in_plane_intensity_km_per_mol": {"PBEsol": 250}}, {"assignment": "Si–C stretch of CH₃ on Si", "at": "C146", "share_percent": 79, "mixed_with": "wag of SiH₂ on C and Ge (16%)", "modes": 1, "harmonic_per_cm": {"r²SCAN+rVV10": 706, "rev-vdW-DF2": 683, "PBEsol": 693}, "harmonic_with_D_per_cm": 629, "normal_intensity_km_per_mol": {"r²SCAN+rVV10": 5.7, "rev-vdW-DF2": 7.3, "PBEsol": 5.6}, "in_plane_intensity_km_per_mol": {"PBEsol": 58}, "bond_Å": {"r²SCAN+rVV10": 1.871, "rev-vdW-DF2": 1.883, "PBEsol": 1.875}, "force_constant_eV_per_Å2": 14.1}, {"assignment": "wag of SiH₂ on C and Ge", "at": "Si145", "share_percent": 43, "mixed_with": "rock of CH₃ on Si (37%); Si–C stretch of CH₃ on Si (19%)", "modes": 1, "harmonic_per_cm": {"r²SCAN+rVV10": 667, "rev-vdW-DF2": 645, "PBEsol": 635}, "harmonic_with_D_per_cm": 491, "normal_intensity_km_per_mol": {"r²SCAN+rVV10": 4.9, "rev-vdW-DF2": 5.9, "PBEsol": 7.1}, "in_plane_intensity_km_per_mol": {"PBEsol": 12}}, {"assignment": "twist of SiH₂ on C and Ge", "at": "Si145", "share_percent": 75, "mixed_with": "rock of CH₃ on Si (23%)", "modes": 1, "harmonic_per_cm": {"r²SCAN+rVV10": 603, "rev-vdW-DF2": 582, "PBEsol": 573}, "harmonic_with_D_per_cm": 432, "normal_intensity_km_per_mol": {"r²SCAN+rVV10": 0.0, "rev-vdW-DF2": 0.0, "PBEsol": 0.0}, "in_plane_intensity_km_per_mol": {"PBEsol": 49}}, {"assignment": "bend of GeH on three Si", "at": "Ge11", "modes": 2, "harmonic_per_cm": {"r²SCAN+rVV10": 571, "rev-vdW-DF2": 544, "PBEsol": 542}, "range_per_cm": [567, 575], "harmonic_with_D_per_cm": 406, "normal_intensity_km_per_mol": {"r²SCAN+rVV10": 0.1, "rev-vdW-DF2": 0.0, "PBEsol": 0.0}, "in_plane_intensity_km_per_mol": {"PBEsol": 410}}, {"assignment": "rock of SiH₂ on C and Ge", "at": "Si145", "mixed_with": "rock of CH₃ on Si (17%)", "modes": 1, "harmonic_per_cm": {"r²SCAN+rVV10": 449, "rev-vdW-DF2": 431, "PBEsol": 420}, "harmonic_with_D_per_cm": 335, "normal_intensity_km_per_mol": {"r²SCAN+rVV10": 0.0, "rev-vdW-DF2": 0.0, "PBEsol": 0.0}, "in_plane_intensity_km_per_mol": {"PBEsol": 5.8}}, {"assignment": "Ge–Si stretch of SiH₂ on C and Ge", "at": "Si145", "modes": 1, "harmonic_per_cm": {"r²SCAN+rVV10": 350, "rev-vdW-DF2": 337, "PBEsol": 339}, "harmonic_with_D_per_cm": 337, "normal_intensity_km_per_mol": {"r²SCAN+rVV10": 0.3, "rev-vdW-DF2": 0.2, "PBEsol": 0.1}, "in_plane_intensity_km_per_mol": {"PBEsol": 1.7}, "bond_Å": {"r²SCAN+rVV10": 2.374, "rev-vdW-DF2": 2.389, "PBEsol": 2.378}, "force_constant_eV_per_Å2": 8.4}], "agreement": "rev-vdW-DF2's wavenumbers lie a mean 3.4% below r²SCAN+rVV10's, and it agrees on the order of 16 of 16 pairs of bands 20 to 200 cm⁻¹ apart. PBEsol's wavenumbers lie a mean 3.9% below r²SCAN+rVV10's, and it agrees on the order of 16 of 16 pairs of bands 20 to 200 cm⁻¹ apart.", "positions_Å": "Ge11 8.43 7.66 13.80; Ge15 8.36 11.53 13.77; Si145 7.56 11.62 16.00; C146 5.70 11.52 15.92; H147 5.29 12.35 15.35; H148 5.38 10.58 15.45; H149 5.26 11.55 16.93; H150 7.76 7.69 15.19; H151 8.01 12.91 16.60; H152 8.15 10.50 16.77"}, "difference_spectrum": {"about": "r²SCAN+rVV10's harmonic spectrum of the moving groups alone, after the step less before, for a field along the normal, with Gaussian lines 20 cm⁻¹ wide at half height. These are its largest peaks above 1000 cm⁻¹ that come from the bands given, each as the km/mol of one line of the same height. A band that only shifts makes a loss beside a gain, though one of the two can be too low or too weak to be listed. Gases aren't included. Nor are any groups that were held, whose intensities can change by as much or more, as an adsorbate screens or turns them.", "peaks": [{"per_cm": 2201, "gain": 29, "mostly": "symmetric Si–H stretch of SiH₂ on C and Ge"}, {"per_cm": 2055, "gain": 19, "mostly": "Ge–H stretch of GeH on three Si"}, {"per_cm": 1257, "gain": 2.1, "mostly": "umbrella of CH₃ on Si"}]}, "notes": ["No bands were calculated before the step, where the reacting site has only bare atoms."], "run_times": ["r²SCAN+rVV10 relaxation in VASP, after a rough warm-up in PBEsol (152 atoms): 1,538 s on 32 vCPUs (Intel Xeon).", "r²SCAN+rVV10 force constants and dipole derivatives by finite differences in VASP, after a rough warm-up in PBEsol, 3 runs (152 atoms): 8,167 to 10,582 s each on 32 vCPUs (AMD EPYC).", "r²SCAN+rVV10 forces in two fields along the normal in VASP, after a rough warm-up in PBEsol (152 atoms): 1,122 s on 32 vCPUs (Intel Xeon).", "rev-vdW-DF2 relaxation in VASP, after a rough warm-up in PBEsol (152 atoms): 1,949 s on 16 vCPUs (AMD EPYC).", "rev-vdW-DF2 force constants and dipole derivatives by finite differences in VASP, after a rough warm-up in PBEsol, 2 runs (152 atoms): 11,838 to 16,690 s each on 16 vCPUs (AMD EPYC).", "rev-vdW-DF2 forces in two fields along the normal in VASP, after a rough warm-up in PBEsol (152 atoms): 1,197 s on 16 vCPUs (Intel Xeon).", "PBEsol relaxation in VASP, after a rough warm-up in PBEsol (152 atoms): 1,054 s on 16 vCPUs (Intel Xeon).", "PBEsol force constants and dipole derivatives by finite differences in VASP, after a rough warm-up in PBEsol, 2 runs (152 atoms): 3,758 to 8,491 s each on 16 vCPUs (AMD EPYC).", "PBEsol Born charges by perturbation theory in VASP, after a rough warm-up in PBEsol (152 atoms): 3,056 s on 16 vCPUs (Intel Xeon).", "PBEsol forces in two fields along the normal in VASP, after a rough warm-up in PBEsol (152 atoms): 655 s on 16 vCPUs (AMD EPYC)."]}